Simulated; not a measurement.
{"formula": "Sc4FeCu", "space_group": "P4/mmm", "property": "magnetic ordering temperature, exchange couplings and magnons", "method": {"name": "r²SCAN linear response, with a classical Monte Carlo", "program": "The DFT code and UppASD 6.0.2"}, "notes": ["The spins are turned slightly, with all the electrons free to relax, and the energy is mapped on E = −Σ J e·e over pairs of unit vectors, so a positive J favours parallel spins.", "The Curie–Weiss temperature is much rougher than an ordering temperature, and can have the wrong sign where couplings compete.", "A coupling's neighbours are the number of such pairs that an atom of its first site has, on average.", "An element's sites are numbered as they come in the structure.", "The remaining notes are on the crystal's structure and ground state.", "r²SCAN puts the magnetic metals Cr, Fe and Co too low in energy beside many of their compounds, so one that has been made can seem unstable, most of all where that element is among its competing phases.", "r²SCAN can give a metal moments that are too large, or that the real one lacks, and can choose the wrong order."], "caution": "Some of these results are doubtful; see the notes after them.", "values": {"neel_temperature_K": 865, "mean_field_temperature_K": 1270, "curie_weiss_temperature_K": 1190, "model_keeps_the_order": true, "magnon_bandwidth_meV": 496, "mean_spins_by_hirshfeld_partitioning_μB": {"Fe": 2.08}, "chief_couplings": [{"pair": "Fe–Fe", "distance_Å": 3.21, "neighbours": 4, "spins": "parallel", "J_meV": 60.7}, {"pair": "Fe–Fe", "distance_Å": 4.54, "neighbours": 4, "spins": "parallel", "J_meV": 8.8}, {"pair": "Fe–Fe", "distance_Å": 6.42, "neighbours": 4, "spins": "parallel", "J_meV": 6.3}, {"pair": "Fe–Fe", "distance_Å": 13.59, "neighbours": 16, "spins": "opposed", "J_meV": -0.3}]}, "structure": {"cell": {"a": 3.212, "c": 11.539}, "sites": [["Sc", "2g", 0, 0, 0.3615], ["Sc", "2h", 0.5, 0.5, 0.1343], ["Fe", "1a", 0, 0, 0], ["Cu", "1d", 0.5, 0.5, 0.5]], "relaxed_in": "r²SCAN", "starting_structure": "a calculated one from the Alexandria database"}, "ground_state": {"method": "r²SCAN", "program": "dft", "energy_above_hull_meV_per_atom": 96, "magnetic_order": "antiferromagnetic"}, "notes_on_the_results": {"notes": ["In this calculation it is a metal. The moment on Sc2 (0.42 μB) counts as induced, and not as a spin. Induced moments are by Hirshfeld's partitioning. The spins of Fe are given the atoms' own moments, by Hirshfeld's partitioning, since the DFT code's figure for the moment that turns with each is much smaller, or of the other sign. The magnons depend on that choice, and are rough.", "All of one atom's couplings add up to: Fe +329 meV. In such a sum each counts as positive where it favours this order. The model fades them out between 12 and 24 Å, and each sum is of the faded ones, though the chief couplings are given whole. In the model, parallel spins lie 10 meV per spin above this order, with the structure held.", "In the model this order is stable against every small turn, so no spiral, canting or other order lies lower.", "The magnons are from linear spin-wave theory without anisotropy, and long waves travel at 26 km/s in the fastest direction. The long waves' speed in the slowest direction couldn't be settled. But the long waves depend too much on distant couplings for that to be given as a value. The higher magnons would be broadened by the electrons' spin flips.", "The response is on a k-mesh of 675 points, with a smearing of 0.1 eV.", "A metal's distant couplings converge slowly. In our test on 142 metals of up to 16 atoms, by the force theorem, a k-mesh 1.5 times as fine, with the couplings faded out by 36 Å, changed the mean-field temperature by a median 1%. It changed those stiffnesses and magnon speeds that we would give as values by a median 3%, and one in ten by over 14%, and it reversed the order's stability against small turns in 9 of the metals."]}, "run_times": {"this_property": ["r²SCAN single point (12 atoms, 72 k-points, spin-polarised, light settings): 8 s on 4 vCPUs (AMD EPYC).", "r²SCAN single point with exchange couplings (12 atoms, 675 k-points, spin-polarised): 17 min on 16 vCPUs (Intel Xeon).", "UppASD, classical Heisenberg Monte Carlo temperature scan with the model's ground state and spin waves (2 spins and 476 couplings per cell, supercells of some thousands of spins): 13 min on 2 vCPUs (Intel Xeon).", "Together these used 4.9 vCPU-hours."]}}